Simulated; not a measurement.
{"film": "amorphous InGaZnO₄ of low density (5.24 g/cm³)", "defect": "one added H", "method": "Plane-wave PAW DFT in VASP 6.6.1, with the potentials In_d, Ga_d_GW, Zn, O and H, at 450 eV, in a periodic amorphous cell of about 72 metal atoms, made self-consistent at the one k-point (¼, ¼, ¼). Each run begins with a rough one in PBEsol, which in a charged cell gives a BRMIX warning, as it starts from neutral atoms. Every run is a single point at a structure that r²SCAN relaxed in our DFT code, in a cell that a learned potential had quenched. A defect's structure is a minimum from a search about one site. It needn't be the lowest there, nor its charge the stable one. The cell has one defect for about 100 O, and a uniform background cancels any charge. Its O are matched to the perfect film's by the least movement, which also names any vacant site, and a distance from the defect is from the nearest of that site and its H. r²SCAN and LAK are meta-GGAs, and HSE06 is a screened hybrid. A shift is a core electron's binding energy, as XPS sees it, less its element's mean in the perfect cell. An initial-state shift has no hole, and is that of the depth of r²SCAN's 1s level, for the metals too. A shift with the hole comes from the cost in total energy of taking an electron from one atom's O 1s, In 3d, Ga 2p or Zn 2p shell and out of the cell, while the valence electrons relax, without spin, and the atoms and the other core electrons are held. That cost less the 1s level's depth is set against its mean over eight O, or two atoms of that metal, drawn at random from the perfect cell, and the difference is added to the initial-state shift. A defect's cell is aligned with the perfect one on the levels of the half of the atoms that lie furthest from the defect. The atoms described are any hydroxyl's O, the nearest metal to any H on metal and, where electrons are trapped, the nearby metal or pair of metals whose spheres gain most s electrons in r²SCAN. Beside an H, those must also match the metals that hold the electrons in our DFT code. If that leaves no O or no metal, the most changed one is added, which is that within 4 Å whose 1s level the defect moves most, up or down. In, Ga and Zn count as bonded to O within 2.65, 2.35 and 2.5 Å, and to H within 2.45, 2.2 and 2.25, and H to O within 1.3.", "film's_making": "The film is modelled by 8 cubic, periodic and stoichiometric cells of 168 atoms, with no surface and no hydrogen of their own. A learned potential cooled each from a melt, at 10 K/ps from 1,900 to 700 K, in a swollen box that it then released, which left it less dense, with wider voids. r²SCAN relaxed the cells to zero pressure, though a cube keeps a shear stress of about 1 GPa, and aged them: it put a vacancy (neutral, and +2) or a proton at each O, or a hydride beside each metal atom, relaxed, undid that and relaxed again, and kept any form that was over 0.04 eV lower with no O–O or metal–metal bond. A wider search can still find lower ones. A sputtered or ALD film isn't made so, and its structure may differ.", "known_errors": "An initial-state shift can have the wrong sign beside a defect: in our first 450 or so defects, r²SCAN's hole added 0.4 to 1.0 eV at a hydroxyl, and took 0.3 to 1.0 eV from a metal with trapped electrons, 0.2 ± 0.1 from a hydride's metal and 0.1 ± 0.2 from an O beside a vacancy. Beside a charged defect that was alone, with no free carriers, the shifts would be roughly 0.2 eV higher for each positive charge and lower for each negative one, which can be 100% of them, and that isn't added. The few drawn atoms leave the zero of the shifts with a hole unsure by about 0.04 eV, or 8% of a shift of 0.5 eV. In five defects' cells, a cutoff of 600 eV or four k-points moved r²SCAN's shifts by at most 0.01 eV, or 2% of their mean size. Between gases, such shifts were within about 5% of those of PySCF with all electrons, though each metal had only two or three gases. No larger cell was tried, and no second code has repeated a film.", "lab_check": "Against hydroxyls' measured O 1s shifts in eight crystalline hydroxides and oxyhydroxides, r²SCAN's were 14% (0.16 eV) off on average, mostly too small, which passes our bar of 25%. LAK's and HSE06's were 12% off. In amorphous InGaZnO₄, ZnGa₂O₄ and ZnAl₂O₄, seven separations of O 1s from a metal's line, less the same in that metal's own oxide, were 92% (0.23 eV) off in r²SCAN, which misses that bar, though the sources themselves scatter by 0.1 to 0.3 eV. The shifts of metal–metal bonds in GaSe and InSe had the right sign and were 33% too small, but are too few for a test. No shift at a vacancy or a hydride was checked.", "series": "XPS shifts: added H atoms in amorphous InGaZnO₄ of low density (5.24 g/cm³)", "cell": {"name": "cell 5, site 98", "atoms_with_no_defect": "In24 Ga24 Zn24 O96", "side_Å": 13.19, "film's_density_g/cm³": 5.24}, "charge": "−1", "hydrogen_is": "a hydroxyl", "atoms_within_4_Å_of_the_defect_or_described_below,_by_their_numbers_in_this_cell,_xyz_in_Å": "H 168: 0.00 0.00 0.00; O 88: 0.67 -0.05 -0.71; O 95: -1.41 0.75 1.19; Zn 59: -0.14 0.75 -2.39; Ga 38: 1.31 2.17 0.15; O 98: -0.79 -2.44 -0.12; In 0: 1.09 -2.11 -1.11; O 132: 1.68 1.20 1.67; In 21: -2.67 -0.25 -0.07; O 72: 0.09 2.49 -1.19; Zn 71: 1.82 -0.62 2.26; O 164: -2.20 0.71 -1.88; O 135: 0.27 -1.61 2.81; Zn 48: -0.92 -2.78 1.83; In 19: -1.67 -0.21 3.23; O 74: 2.91 2.17 -0.79; O 97: -2.62 -1.72 2.05; O 128: 1.62 1.05 -3.33; In 5: -2.76 2.30 1.67; Ga 46: 3.21 -2.68 0.34", "about_this_form": ["Its H is bonded as at charge +1, and metals nearby trap the two further electrons. Except in Ga-rich films with no In, such forms nearly always lie over their site's form at +1 in HSE06, even with the Fermi level at the conduction edge.", "The film doesn't go back once this defect is undone, so its changes include a lasting rearrangement."], "atoms": [{"line": "O 1s of atom 88", "is": "a hydroxyl's O", "neighbours_(and_how_many_O_each_metal_has)": "Zn at 2.03 Å (5 O), In at 2.14 Å (3 O); H at 0.977 Å", "from_the_defect_Å": 0.98, "in_the_perfect_film": "Zn at 1.99 Å (5 O), Zn at 2.05 Å (4 O), In at 2.15 Å (5 O), In at 2.25 Å (5 O)", "moved_from_there_Å": 1.07, "initial-state_shift_in_r²SCAN_eV": 0.2, "of_which_the_change_from_the_perfect_film_eV": 0.41, "shift_with_the_hole_eV": {"r²SCAN": 0.78, "LAK": 0.91, "HSE06": 0.8}}, {"line": "In 3d of atom 0", "is": "a metal with a share of the trapped electrons", "neighbours": "O at 2.13, 2.14 and 2.15 Å; nearest metal Ga at 2.64 Å", "from_the_defect_Å": 2.62, "in_the_perfect_film": "O at 2.06, 2.12, 2.15, 2.18 and 2.33 Å; nearest metal Ga at 2.93 Å", "moved_from_there_Å": 0.91, "s_electrons_gained_in_r²SCAN": 0.15, "initial-state_shift_in_r²SCAN_eV": 0.35, "of_which_the_change_from_the_perfect_film_eV": 0.49, "shift_with_the_hole_eV": {"r²SCAN": -0.03, "LAK": -0.06, "HSE06": -0.05}}, {"line": "Ga 2p of atom 46", "is": "a metal with a share of the trapped electrons", "neighbours": "O at 1.86, 1.89 and 1.90 Å; nearest metal In at 2.64 Å", "from_the_defect_Å": 4.2, "in_the_perfect_film": "O at 1.80, 1.82, 1.83 and 1.90 Å; nearest metal Zn at 2.63 Å", "moved_from_there_Å": 1.65, "s_electrons_gained_in_r²SCAN": 0.06, "initial-state_shift_in_r²SCAN_eV": 0.21, "of_which_the_change_from_the_perfect_film_eV": 0.45, "shift_with_the_hole_eV": {"r²SCAN": -0.26, "LAK": -0.3, "HSE06": -0.29}}], "other_atoms_within_4_Å": {"columns": "the atom (and its neighbours), its distance from the defect in Å, its initial-state shift in r²SCAN, and the change in that from the perfect film, in eV", "rows": ["O 95 (In3, was In3Zn) 1.99 -0.41 -0.22", "Zn 59 (5 O) 2.51 -0.39 -0.19", "Ga 38 (4 O) 2.54 0.03 0.10", "O 98 (InGaZn) 2.57 0.10 0.61", "O 132 (Ga2Zn) 2.65 -0.15 -0.09", "In 21 (5 O) 2.68 0.07 0.10", "O 72 (InGaZn) 2.76 -0.12 -0.23", "Zn 71 (4 O) 2.97 -0.03 0.12", "O 164 (In2Zn, was In3Zn) 2.98 -0.35 -0.22", "O 135 (InZn3, was Zn3) 3.25 -0.24 0.18", "Zn 48 (4 O) 3.45 0.19 0.50", "In 19 (6 O, was 5 O) 3.64 -0.67 0.00", "O 74 (InGa2) 3.71 0.07 -0.16", "O 97 (In2GaZn, was InGaZn) 3.75 0.02 0.43", "O 128 (GaZn2) 3.84 -0.31 -0.38", "In 5 (6 O) 3.96 -0.45 -0.23"]}, "initial-state_shifts_in_r²SCAN_of_the_cell's_95_O_other_than_a_hydroxyl's": {"mean_change_from_the_perfect_film_of_the_9_within_4_Å_eV": -0.01, "greatest_eV": {"here": 1.01, "at_the_same_sites_in_the_perfect_film": 1.01}, "number_over_+0.8_eV": {"here": 1, "at_the_same_sites_in_the_perfect_film": 1}}, "rough_addition_to_the_shifts_beside_the_defect_if_it_were_alone,_with_no_background_or_free_carriers,_as_a_point_charge_in_the_film's_calculated_static_permittivity_eV": -0.26, "mean_seconds_for_one_hole_on_16_vCPUs,_with_the_last_two_starting_from_r²SCAN's_orbitals": {"the start in PBEsol": 297, "r²SCAN": 506, "LAK": 712, "HSE06": 2983}, "run_times": ["r²SCAN ground state, with core levels and field gradients, in VASP, 2 runs (168 to 169 atoms): 764 to 1,105 s each on 16 vCPUs (AMD EPYC, Intel Xeon).", "single points with a core hole in r²SCAN, then LAK, then HSE06, in VASP, 3 runs (169 atoms): 3,057 to 6,124 s each on 16 vCPUs (AMD EPYC).", "LAK ground state, with core levels and field gradients, in VASP (169 atoms): 1,043 s on 16 vCPUs (AMD EPYC).", "HSE06 ground state, with core levels and field gradients, in VASP (169 atoms): 2,427 s on 16 vCPUs (AMD EPYC)."]}